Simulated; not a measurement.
{"formula": "BaV8O21", "space_group": "P-1", "property": "point defect", "of": {"defect": "interstitial V"}, "method": {"name": "HSE06 supercell at one k-point, with the atoms held where r²SCAN left them after a search in PBEsol, and corrected for its size", "program": "VASP 6.6.1, with our DFT code for the band gap and the permittivities, and pydefect 0.10.1 for the correction"}, "notes": ["Charges from +5 to +1 were calculated, in a supercell of 120 atoms whose images lie 9.2 Å apart. There, at one mean-value k-point, away from Γ, VASP relaxed 25 defect structures with PBEsol, and then, with r²SCAN, the best at each charge that the defect held. A relaxation stops, often at its first step in the second functional, once it is predicted to gain under 4 meV more in the first or 8 meV in the second, and that gain is counted. One that runs out of steps may have up to 50 meV left. The size correction (after Kumagai and Oba) uses a static permittivity of 13 to 31 by axis.", "But for a few atoms, the crystal's cell is nearly 2 copies of a smaller one. The smaller cell's bands and phonon branches are folded into this one's zone, so a gap may be direct, or a state or mode lie at Γ, only by that folding.", "Only its likeliest places were calculated, so a lower one may have been missed. Only the nearest neighbours are listed, so longer bonds may be left out.", "In such a compound of V, HSE06's gap may be too wide as well as too narrow, and the levels' depths err with it.", "The remaining notes are on the crystal's structure and ground state.", "The gap in r²SCAN is typically 20 to 30% too narrow, by our tests."], "caution": "Some of these results are doubtful; see the notes after them.", "structure": {"cell": {"a": 7.108, "b": 7.745, "c": 14.863, "alpha": 89.04, "beta": 89.86, "gamma": 76.87}, "sites": [["Ba", "2i", 0.2364, 0.053, 0.689], ["V", "2i", 0.0445, 0.8197, 0.9249], ["V", "2i", 0.083, 0.6637, 0.5214], ["V", "2i", 0.0712, 0.6195, 0.7293], ["V", "2i", 0.1568, 0.3772, 0.9275], ["V", "2i", 0.3426, 0.625, 0.0725], ["V", "2i", 0.4306, 0.3813, 0.269], ["V", "2i", 0.4117, 0.3397, 0.4762], ["V", "2i", 0.4553, 0.1803, 0.0753], ["O", "1a", 0, 0, 0], ["O", "1d", 0.5, 0, 0], ["O", "2i", 0.0249, 0.9098, 0.8264], ["O", "2i", 0.0319, 0.8154, 0.4455], ["O", "2i", 0.0639, 0.7698, 0.6242], ["O", "2i", 0.0959, 0.6111, 0.0335], ["O", "2i", 0.1071, 0.5716, 0.8587], ["O", "2i", 0.1423, 0.4236, 0.4667], ["O", "2i", 0.1325, 0.4251, 0.6878], ["O", "2i", 0.1727, 0.3335, 0.2611], ["O", "2i", 0.1913, 0.2344, 0.0492], ["O", "2i", 0.1931, 0.2236, 0.8555], ["O", "2i", 0.303, 0.7777, 0.1427], ["O", "2i", 0.3086, 0.765, 0.9514], ["O", "2i", 0.321, 0.6861, 0.7428], ["O", "2i", 0.3526, 0.5862, 0.523], ["O", "2i", 0.3907, 0.5706, 0.3123], ["O", "2i", 0.3927, 0.4274, 0.1408], ["O", "2i", 0.4026, 0.3872, 0.9652], ["O", "2i", 0.4324, 0.191, 0.5536], ["O", "2i", 0.4489, 0.2289, 0.3752], ["O", "2i", 0.4837, 0.0892, 0.1734]], "relaxed_in": "r²SCAN", "starting_structure": "a calculated one from the Materials Project"}, "values": {"host_band_gap_eV": 2.41, "stable_charges": null, "transition_levels": [{"charges": "+5/+4", "above_valence_band_eV": 1.45, "below_conduction_band_eV": 0.96}, {"charges": "+4/+3", "above_valence_band_eV": null, "below_conduction_band_eV": null}, {"charges": "+3/+2", "above_valence_band_eV": null, "below_conduction_band_eV": null}, {"charges": "+2/+1", "above_valence_band_eV": null, "below_conduction_band_eV": null}, {"charges": "+1/0", "above_valence_band_eV": null, "below_conduction_band_eV": null}]}, "ground_state": {"method": "r²SCAN", "program": "our DFT code", "energy_above_hull_meV_per_atom": 9, "magnetic_order": "none"}, "notes_on_the_results": {"notes": ["VASP then ran HSE06 on two of the defect's structures and on the perfect cell, with the atoms held. Those are the states that were stable in r²SCAN or might become so, with any other spin that lay lowest in PBEsol but that neither of the two could hold, and the hybrid hasn't tested any other charge. The valence-band top is the perfect cell's highest level, moved by r²SCAN's step from its k-point to the true top, and the gap of 2.4 eV is HSE06's by our DFT code.", "As the Fermi level rises through the gap, the defect's charge seems to go from +5 to +4, then +3, then +2, then +1, then 0. (+5/+4) lies 1.45 eV above the valence-band top and 0.96 eV below the conduction-band bottom. (+4/+3) isn't settled: at a charge of +3, a further electron may well be held like the one before it, but this method can't show by how much. (+3/+2) isn't settled: at a charge of +3, a further electron may well be held like the one before it, but this method can't show by how much. (+2/+1) isn't settled: at a charge of +2, a further electron may well be held like the one before it, but this method can't show by how much. (+1/0) isn't settled: at a charge of +1, a further electron may well be held like the one before it, but this method can't show by how much. It isn't known whether the defect can turn negative.", "Counting from the valence-band top, the study from r²SCAN's energies, in the same gap, has (+5/+4) at 1.88 eV; (+4/+3) not settled; (+3/+2) not settled; (+2/+1) not settled; (+1/0) not settled. That study's energy at a charge of +4 isn't plain r²SCAN's, whose self-interaction tends to spread a carrier. The trapped electron's energy is taken from its orbital, as calculated in the same structure without that carrier. Not all of that study's levels are settled.", "At a charge of +4, with one unpaired electron and 61% of the atoms' spin on one V, it has 2 O at 1.58 to 1.90 Å, and one O atom has moved 1.9 Å towards it. At a charge of +5, it has 3 O at 1.58 to 1.89 Å, and one O atom has moved 1.9 Å towards it.", "At a charge of +5, HSE06 leaves a force of 1.7 eV/Å, net of any in the perfect cell, on an atom, so that state might gain up to some tenths of an eV by relaxing. With self-interaction taken out, the study in r²SCAN traps an electron 0.53 eV from the conduction-band bottom, at a charge of +4. Methods can differ by half an eV or more on such a carrier, even on one structure.", "At a charge of +3 at least one starting structure didn't settle, or rearranged the whole cell, and is left out. Where V has a partly filled d or f shell, its levels are less sure, since its structures and spins come from semilocal functionals, and a hybrid too can misplace such a shell. At a charge of +5 the correction for the cell's size is 1.2 eV. It takes the charge as a point, and hasn't been tested here at so high a charge, so what rests on that state is less sure than usual."], "on_the_method": {"known_error": "This sort of defect wasn't checked systematically, but donors' levels deeper than 0.1 eV were 0.3 eV from measured ones on average, and anion vacancies' 0.5 eV."}}, "run_times": {"this_property": ["Our DFT code, r²SCAN single point (60 atoms, 18 k-points): 47 s on 4 vCPUs (Intel Xeon 6975P-C).", "Our DFT code, HSE06 single point (60 atoms, 12 k-points): 5.7 min on 32 vCPUs (Intel Xeon).", "Our DFT code, r²SCAN single point with band energies (60 atoms, 24 k-points, bands at 4 k-points): 18 s on 16 vCPUs (AMD EPYC).", "Our DFT code, r²SCAN DFPT Γ-point phonons, permittivity and Born charges with their ground state (60 atoms, 32 k-points, further k-points of its own for the field's response): 32 min on 16 vCPUs (AMD EPYC).", "pydefect, finite-size charge corrections, 37 runs: 2 to 14 s each on 4 vCPUs (AMD EPYC), summing to 2.1 min.", "Its runs, timed or not, include those on the perfect crystal, and the semilocal search for the defect's structures."]}}